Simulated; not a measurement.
{"formula": "Sr3Mg2Al7", "space_group": "R-3m", "property": "optical response and colour of a metal", "method": {"name": "r²SCAN", "program": "dft", "known_error": "In our tests on 21 metals, its reflectance near 633 nm missed the measured one by 4 percentage points in the median, but by 19 to 28 in copper, TiN and AuAl₂, and in an earlier test by 38 in VN."}, "notes": ["The spectrum is that of independent particles, without local fields or spin–orbit coupling. The free electrons' damping isn't calculated, but taken as 0.1 eV. The transitions between bands are smeared by 0.1 eV, and their lifetimes, which would smooth peaks and dips, are left out.", "A reflectance is a flat surface's at normal incidence, and the colour is that of its mirror reflection in daylight. They and ε are means over polarisations. The film is free-standing and has that mean ε, and the sunlight is AM1.5G. The sphere is far smaller than the wavelength, and a value for a range is a mean over photon energy. The dip is the lowest clear local minimum from 390 to 750 nm, and its place is only rough.", "The lowest plasmon is taken as the first energy at which ε₁ rises through zero with an ε₂ under 2, or under 5 if that zero is sharp. The strongest peak of energy loss can lie far higher. Over 8 eV ε₁ often grazes zero, so the plasmon can be many eV wide, and another zero could have counted. Its energy hasn't been tested against measurement."], "values": {"unscreened_plasma_energy_of_free_electrons_eV": 4.61, "least_unscreened_plasma_energy_over_polarisations_eV": 3.85, "polarisation_of_plasmon_and_onset": "across c", "lowest_plasmon_eV": 12.36, "interband_onset_eV": null, "reflectance_percent": {"450 nm": 63, "550 nm": 64, "633 nm": 62, "650 nm": 62}, "permittivity_at_633_nm": {"ε1": -6.5, "ε2": 23}, "dip_in_reflectance": {"wavelength_nm": 620, "reflectance_percent": 62}, "interband_ε2": {"0.5 eV": 71, "0.75 eV": 54, "1 eV": 40, "1.25 eV": 33, "1.5 eV": 26, "2 eV": 23, "3 eV": 13, "5 eV": 3.4}, "plasmonic_quality_−ε1/ε2_at_633_nm": 0.29, "colour_CIELAB": {"L*": 84, "a*": -2, "b*": 0, "C*": 2}, "sunlight_absorbed_by_an_opaque_piece_percent": 34, "daylight_through_a_10_nm_film_percent": 19, "width_of_hyperbolic_range_eV": 0.0, "absorption_of_a_small_sphere_in_water_um2_per_um3": {"400 to 700 nm": 14, "700 to 1350 nm": 4.6}, "mean_interband_ε2_from_800_to_2500_nm": 43}, "structure": {"cell": {"a": 5.87, "c": 27.824}, "sites": [["Sr", "3a", 0, 0, 0], ["Sr", "6c", 0, 0, 0.1418], ["Mg", "6c", 0, 0, 0.3346], ["Al", "3b", 0, 0, 0.5], ["Al", "18h", 0.1643, 0.8357, 0.2491]], "relaxed_in": "r²SCAN", "starting_structure": "a calculated one from the Alexandria database"}, "ground_state": {"method": "r²SCAN", "program": "dft", "energy_above_hull_meV_per_atom": 13, "magnetic_order": "none"}, "notes_on_the_results": {"notes": ["The free electrons' plasma energy is 4.61 eV (4.9 across c and 3.9 along c). The plasmon is given for light polarised across c, where the crystal conducts best. With the transitions between bands, the lowest plasmon lies at 12.36 eV, where that polarisation's ε₁ rises through zero and ε₂, with the free electrons' part, is 0.13.", "For light polarised across c, the ε₂ of the transitions between bands is already over 1 at 0.3 eV, the lowest energy that is looked at, so no onset is given. A clear window, in which it stays under 1 just above the plasmon, is looked for only where the plasmon lies under 5 eV.", "At 633 nm, depending on the polarisation, it reflects 61% across c and 64% along c, a contrast of 4 points by the unrounded values.", "The absorption of a small sphere of it in water has no strong, clear peak between 0.5 and 5 eV, but rises to 110 μm² per μm³ by 5 eV. The sphere's plasmon needs ε₁ near −3.5 and a small ε₂."]}, "run_times": {"this_property": ["r²SCAN single point with independent-particle optics (12 atoms, 256 k-points, 130 bands, k·p interpolation between the k-points): 73 s on 4 vCPUs (AMD EPYC)."]}}